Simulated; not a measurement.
{"formula": "Ta8CN7", "space_group": "Fm-3m", "property": "electron–phonon coupling and superconductivity", "method": {"name": "An attempt at harmonic phonons and their coupling to the electrons by linear response in PBEsol, with spin–orbit coupling", "program": "dft", "known_error": "In our tests on 11 heavy superconductors it gave 0.4 to 3.4 times the measured transition temperatures, and typically 0.8 times."}, "notes": ["The second relaxation has no spin–orbit coupling.", "It's in PBEsol since the DFT code's linear response in r²SCAN doesn't take spin–orbit coupling."], "values": {"electron_phonon_coupling_lambda": null, "superconducting_temperature_K": null}, "structure": {"cell": {"a": 8.817}, "sites": [["Ta", "8c", 0.25, 0.25, 0.25], ["Ta", "24e", 0.2426, 0, 0], ["C", "4a", 0, 0, 0], ["N", "4b", 0.5, 0.5, 0.5], ["N", "24d", 0, 0.25, 0.25]], "relaxed_in": "r²SCAN", "starting_structure": "an ordered model of a disordered alloy, made by putting other elements into a structure from the Materials Project or the Crystallography Open Database and relaxing it with the learned potential PET-OMat"}, "ground_state": {"method": "r²SCAN", "program": "dft", "energy_above_hull_meV_per_atom": 325, "magnetic_order": "none"}, "notes_on_the_results": {"notes": ["No value is given. In PBEsol it has an imaginary harmonic phonon, of 23.7i meV at Γ. The crystal may distort, or be held by its atoms' own motion, or the functional may be wrong. Over the three modes of that frequency, N has 71% of the atoms' mean square displacement and Ta 26%. Of the mean square motion between N and its nearest neighbours (Ta), 3% is along the bonds and the rest across them. The run stops at the first phonon past about 2.5i meV, so any that it hadn't reached may be more strongly imaginary. For the linear response, the crystal was first relaxed again in PBEsol, where its volume is 1.5% smaller."]}, "run_times": {"this_property": ["PBEsol single point, 2 runs (16 atoms): 5 s (4×4×4 k-mesh) and 8 s (8×8×8 k-mesh) on 4 vCPUs (AMD EPYC).", "PBEsol relaxation (16 atoms, 6×6×6 k-mesh, 5 steps): 10 s on 4 vCPUs (AMD EPYC).", "PBEsol+SOC DFPT electron–phonon coupling with its ground state, Boltzmann resistivity and Eliashberg equations, stopped early after an imaginary phonon (16 atoms, 6×6×6 k-mesh, 2×2×2 q-mesh): 5.8 min on 60 vCPUs (Intel Xeon).", "Together these used 5.8 vCPU-hours."]}}